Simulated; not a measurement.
{"fragment": "ring-C6", "formula": "C6", "abbreviations": {"ring-C6": "a ring of bare carbon atoms, C6"}, "face": "tetragonal MoSi₂(112)", "about": "Part of a survey of atoms and small clusters of C, B, Si and P, some with N or O, which a precursor or co-reactant might leave in the thermal atomic layer deposition of MoSi2 on itself. The slab was cut from the crystal at rev-vdW-DF2's lattice (a = 3.215, c = 7.867 Å), and is 8.3 Å thick, with its lowest 57% of atoms held and Si outermost. In rev-vdW-DF2 it had the lowest surface energy of 19 endings of 9 low-index faces that aren't polar, each in its smallest cell, at chemical potentials midway between those of the film's equilibria with its two neighbouring solids. In rev-vdW-DF2's tests of this slab with Cl, CO and an adatom, a finer k-mesh than the energies' moved an energy of adsorption by up to 0.02 eV (1.8%), a wider cell (where the site was the same) by 0.03 eV (2.3%), and more held layers by 0.09 eV (7.4%), where the percentages are of those energies' mean size. Its outer atoms shift off their symmetric places, in patterns that lie within 0.02 eV a cell of one another. The film is taken to be this form of the crystal, though it may grow in another, or be amorphous.", "method": "Plane-wave PAW DFT. rev-vdW-DF2 made the structures and vibrations, from starts that learned potentials proposed, and r²SCAN+rVV10, optB88-vdW and RPBE are single points on those structures. optB88-vdW is close kin to rev-vdW-DF2, so their agreement shows little, and RPBE has no dispersion, so it binds large fragments too weakly. A star marks what is adsorbed. Each fragment is alone in its cell on a clean face, where a film that grows is crowded and rough. Energies are electronic, with no zero-point energy unless they say so. The slab is Mo24Si60, with its lowest 48 atoms held, in a cell of 1.24 nm² by 22.5 Å, with a dipole correction. Its k-mesh is 2×2 shifted for structures and 3×3 for energies, which are extrapolated from a Gaussian smearing of 0.2 eV. Each energy had a search for lower electronic states. rev-vdW-DF2's also tested for a magnet, and the other methods have spin only where it found one. Free molecules and solids were relaxed in rev-vdW-DF2 too, in cells and meshes of their own, and each method has one cutoff for them and the slab. Atoms count as bonded within 1.22 times the sum of their covalent radii plus 0.1 Å, and hollows of different stacking aren't told apart. Wavenumbers are with the slab held still, so by the reduced mass the stretch of a bond to one of its atoms is too low, by up to about half where that atom is much the lighter.", "search": "The learned potential PET-MAD relaxed 112 starts, which were made by docking it at random sites. It then tried 96 changes to the lowest. Another learned potential relaxed 144 more starts. DFT relaxed 3 of the proposed structures.", "known_errors": ["Against 9 binding energies of H, O and small molecules on Ru, Rh and Ir, derived from measurements, the mean absolute error was 0.33 eV (29% of the mean size) in rev-vdW-DF2, 0.49 (43%) in r²SCAN+rVV10, 0.33 (29%) in optB88-vdW and 0.29 (25%) in RPBE. In rev-vdW-DF2, all of them were too strong. RPBE's error is mostly that of NH₃ and two alkanes, which it binds too weakly or not at all. In rev-vdW-DF2, 7 differences between them of over 0.2 eV (0.61 on average) were 25% off, and 100% had the right sign. So rev-vdW-DF2 missed our pass mark (0.2 eV and 25%, with differences under 50% off and 85% right in sign). Trends between faces are barely tested. No measured case had a halogen, a precursor or a large ligand, or was on Mo or a compound.", "No measured case had B, Si, P, a bare cluster or a C–C scission, and the error in an energy of formation grows with each atom.", "A random 75 early fragments were searched again, about three times as hard and from another seed. In rev-vdW-DF2 that found a state over 0.1 eV lower (3% of a mean formation energy) in 6 of them, by at most 0.8 eV. The larger ones among them had had about 50 to 65 starts on PET-MAD, where later ones have 112."], "first_starts_that_became_something_else_on_PET-MAD": {"[C]1[C][C]2[C][C]2[C]1*": 4, "chain-C6*": 3}, "formation_energy_eV": {"reaction": "6 CH4(g) → ring-C6* + 12 H2(g)", "rev-vdW-DF2": 11.98, "r²SCAN+rVV10": 13.29, "optB88-vdW": 11.93, "RPBE": 13.84, "range": "1.91 eV, 15% of their mean size (1.36 eV without RPBE)", "signs": "agree"}, "formation_energy_per_atom_eV": {"rev-vdW-DF2": 2.0, "r²SCAN+rVV10": 2.22, "optB88-vdW": 1.99, "RPBE": 2.31}, "in_rev-vdW-DF2": {"bonded": "C to 1 Si (×4); C to 1 Mo (×2)", "bonds_to_the_slab_Å": {"C1–Si(s)": [1.85], "C2–Mo(s)": [2.32], "C3–Si(s)": [1.83], "C4–Mo(s)": [2.32], "C5–Si(s)": [1.85], "C6–Si(s)": [1.91]}, "own_bonds_Å": {"C1–C2": 1.42, "C2–C3": 1.41, "C3–C4": 1.4, "C4–C5": 1.42, "C1–C6": 1.42, "C5–C6": 1.42}, "bader_charge_e": -3.37, "bader_charges_e": {"C1": -0.71, "C2": -0.29, "C3": -0.71, "C4": -0.3, "C5": -0.71, "C6": -0.65}, "work_function_eV": {"clean": 4.58, "with_it": 4.8}, "d_band_centre_of_the_bonded_atoms_when_clean_eV": -0.28, "largest_move_of_a_slab_atom_Å": 0.59, "poses_and_their_eV_above_it_on_the_structures_mesh": [["C to 1 Si (×4); C to 1 Mo (×2)", 0.0], ["C to 1 Si (×3); C to 1 Mo and 1 Si (×3)", 0.0]], "structure_Å": "C1 0.00 0.00 1.22; C2 0.99 0.98 0.94; C3 2.33 0.58 0.95; C4 2.73 -0.77 0.96; C5 1.74 -1.75 1.22; C6 0.37 -1.37 1.24; Si(s) -1.30 0.62 0.05; Mo(s) 0.62 2.09 -1.07; Si(s) 3.23 1.49 -0.36; Mo(s) 3.82 -1.11 -1.06; Si(s) 2.37 -3.04 0.05; Si(s) -0.56 -2.30 -0.14"}, "run_times": ["a search for a fragment's poses with the learned potential PET-MAD (90 atoms): 701 s on 16 vCPUs (Intel Xeon).", "relaxations with a learned potential, and not DFT (90 atoms): 26 s on one shared H100.", "rev-vdW-DF2 relaxation of a slab, 4 runs (84 to 90 atoms): 23 to 118 s each on 16 vCPUs (AMD EPYC, Intel Xeon).", "rev-vdW-DF2 single point on a slab, with a search for lower electronic states, 4 runs (84 to 90 atoms): 14 to 905 s each on 16 vCPUs (AMD EPYC, Intel Xeon).", "r²SCAN+rVV10 single point on a slab, with a search for lower electronic states, 2 runs (84 to 90 atoms): 67 to 286 s each on 16 vCPUs (AMD EPYC, Intel Xeon).", "optB88-vdW single point on a slab, with a search for lower electronic states, 2 runs (84 to 90 atoms): 36 to 43 s each on 16 vCPUs (AMD EPYC).", "RPBE single point on a slab, with a search for lower electronic states, 2 runs (84 to 90 atoms): 15 to 94 s each on 16 vCPUs (AMD EPYC, Intel Xeon).", "rev-vdW-DF2 force constants of an adsorbate by finite differences in the DFT code (90 atoms): 889 s on 16 vCPUs (Intel Xeon)."]}